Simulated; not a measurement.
{"formula": "Ba2Au3Zn4Sn", "space_group": "P-4m2", "property": "orbital make-up of the electronic states", "method": {"name": "r²SCAN, with Löwdin's projections of the states", "program": "our DFT code", "known_error": "In our tests on 61 crystals, our DFT code and VASP agreed within 0.05 eV on a centre and 1 point on a share nine times in ten, but another choice of orbitals often changes a share by 10 to 60% of itself, and typically moves a centre by 0.1 eV, or by 0.3 for an early metal's d and 0.7 for a metal's p."}, "notes": ["Our DFT code projects the states on free atoms' orbitals, made orthogonal by Löwdin's method, and our own script averages over energy, so counts and shares are approximate.", "A shell's centre is the mean energy of the middle 80% of its filled states, over all its element's atoms, and its marks are the means around their 10% and 90% points. Its count includes its share of the bonds, so a formally empty shell has one too.", "In our tests against measurement (in arXiv:1505.05245 and arXiv:2007.11150), r²SCAN put the d states of Zn and Cd 1.6 to 3.2 eV too high.", "Energies are from the Fermi level, and states are counted down to −12 eV, or −17 for Ba 5p, Zn 3d, Sn 5s and Sn 5p. A shell may have gaps between its marks, so its centre is a mean and needn't be a level. Weight in a distant band can pull a mark far out, and the centre too.", "Densities of states are of both spins, and are converged to about 5%, except beside narrow peaks and in dips. Those at the Fermi level are averaged over about 0.1 eV, so beside a steep edge they take in its tail.", "The empty d shell of Ba is projected on for the shares, and not for the counts.", "The d shell of Ba is wide enough to take in part of the neighbours' states, so its weight at the Fermi level can be too high.", "These states are calculated without spin–orbit coupling, which would split Au 5d, Ba 5p and Sn 5p."], "caution": "Some of these results are doubtful; see the notes after them.", "values": {"filled_shells": {"Ba 5p": {"electrons_per_atom": 6.0, "centre_eV": -13.78, "lower_mark_eV": -13.9, "upper_mark_eV": -13.4}, "Au 5d": {"electrons_per_atom": 9.8, "centre_eV": -4.73, "lower_mark_eV": -6.0, "upper_mark_eV": -3.9}, "Zn 3d": {"electrons_per_atom": 10.0, "centre_eV": -7.51, "lower_mark_eV": -7.7, "upper_mark_eV": -7.0}, "Sn 5s": {"electrons_per_atom": 1.8, "centre_eV": -7.24, "lower_mark_eV": -9.1, "upper_mark_eV": -2.7}, "Sn 5p": {"electrons_per_atom": 3.7, "centre_eV": -2.6, "lower_mark_eV": -6.5, "upper_mark_eV": -0.5}}, "states_at_the_fermi_level_per_eV_per_atom": 0.52, "mean_states_per_eV_per_atom_in_ranges_from_the_fermi_level": {"−1.5 to 0 eV": 0.35, "−0.3 to 0 eV": 0.42, "0 to 0.3 eV": 0.5, "0 to 1.5 eV": 0.46}, "shares_at_the_fermi_level_percent": {"Ba 5d": 35, "Sn 5p": 12, "Au 5d": 4, "Sn 5s": 1, "Zn 3d": 1, "the rest": 48}, "states_at_the_fermi_level_per_eV_per_atom_of_its_element": {"Ba 5d": 0.92, "Au 5d": 0.067, "Zn 3d": 0.007, "Sn 5s": 0.047, "Sn 5p": 0.6}}, "structure": {"cell": {"a": 4.636, "c": 10.806}, "sites": [["Ba", "2g", 0, 0.5, 0.2546], ["Au", "1a", 0, 0, 0], ["Au", "2g", 0, 0.5, 0.6188], ["Zn", "1c", 0.5, 0.5, 0.5], ["Zn", "1d", 0, 0, 0.5], ["Zn", "2g", 0, 0.5, 0.8637], ["Sn", "1b", 0.5, 0.5, 0]], "relaxed_in": "r²SCAN", "starting_structure": "a calculated one from the Alexandria database"}, "ground_state": {"method": "r²SCAN", "program": "our DFT code", "energy_above_hull_meV_per_atom": 44, "magnetic_order": "none"}, "notes_on_the_results": {"notes": ["Within 1.5 eV of the Fermi level the density of states, per eV and atom and averaged over about 0.1 eV, is highest (0.62) at +0.40 eV. Within 1.5 eV of the Fermi level it is lowest (0.29) at −1.00 eV.", "The rest of the states lies in shells that aren't named, such as most elements' outer s, or in no orbital, as between the atoms. At the Fermi level it is so large that the named shells are a poor description. Most metals' empty p shells aren't projected on, so their neighbours' counts and shares take in part of that weight."]}, "run_times": {"this_property": ["Our DFT code, r²SCAN single point with density of states, 2 runs (10 atoms, 256 k-points, 1,176-point k-mesh for the density of states): 36 to 37 s each on 16 vCPUs (AMD EPYC).", "Of these, the runs added for the analysis of the shells (methods run: r²SCAN) used 9.6 vCPU-minutes.", "Of these, the runs added for the analysis of the Fermi level (methods run: r²SCAN) used 9.9 vCPU-minutes.", "A calculation may also rest on runs that weren't added for it."]}}